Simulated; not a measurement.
{"formula": "CoRh9Pt2", "space_group": "P4/mmm", "property": "electric field gradients and quadrupole couplings", "method": {"name": "r²SCAN", "program": "dft", "known_error": "In our tests on 74 crystals, none a known magnet or with a U, 83 quadrupole couplings lay typically 10% from the measured ones, but small ones can be far off, and in four salts with nearly degenerate d orbitals Fe's Mössbauer splittings were mostly 1.6 to 3 times too large."}, "notes": ["Spin–orbit coupling is left out, which can move the gradients at and beside Pt. In our tests it moved some heavy elements' by next to nothing, and Bi's in Bi₂Se₃ by over half.", "The gradients are those of the magnetic state, whose order, uneven filling of the orbitals or slight distortion can give a site a gradient or an asymmetry that the structure's symmetry forbids.", "The remaining notes are on the crystal's structure and ground state.", "r²SCAN puts the magnetic metals Cr, Fe and Co too low in energy beside many of their compounds, so one that has been made can seem unstable, most of all where that element is among its competing phases.", "r²SCAN can give a metal moments that are too large, or that the real one lacks, and can choose the wrong order."], "caution": "Some of these results are doubtful; see the notes after them.", "values": {"sites": null}, "structure": {"cell": {"a": 3.817, "c": 11.391}, "sites": [["Co", "1a", 0, 0, 0], ["Rh", "1c", 0.5, 0.5, 0], ["Rh", "2e", 0, 0.5, 0.5], ["Rh", "2h", 0.5, 0.5, 0.3311], ["Rh", "4i", 0, 0.5, 0.16], ["Pt", "2g", 0, 0, 0.3317]], "relaxed_in": "r²SCAN", "starting_structure": "a calculated one from the Alexandria database"}, "ground_state": {"method": "r²SCAN", "program": "dft", "energy_above_hull_meV_per_atom": 32, "magnetic_order": "ferromagnetic", "kind_of_order_is_decided_in_this_method": false}, "notes_on_the_results": {"notes": ["The gradients are for atoms at rest. Vzz is the tensor's principal value of largest size, in 10²¹ V/m², and η its asymmetry. A site's number counts its element's sites in the structure's order. None is given as a value, since a gradient at Pt didn't settle.", "The gradient at Pt didn't settle, since its Vzz of about +0.31 changes by 0.20 on a coarser mesh of k-points.", "Vzz at other sites: Co +3.40, Rh1 +0.26, Rh2 −0.34, Rh3 +0.27, Rh4 +0.30 (with η = 0.95, so of unsure sign). Vzz at Rh2 and Rh3 is unsure, since it changes much with the k-points.", "At another element's site that isn't called unsure, a coarser mesh of k-points may change the gradient by up to a quarter, or by 0.04 × 10²¹ V/m² where it is small.", "The remaining notes are on the crystal's structure and ground state.", "The magnetic order is undecided, since the lowest states are too close to rank with confidence."]}, "run_times": {"this_property": ["r²SCAN single point with electric field gradients, 2 runs (12 atoms, spin-polarised, 800 eV cutoff): 98 s (1,152 k-points) and 1.8 min (486 k-points) on 16 vCPUs (Intel Xeon)."]}}